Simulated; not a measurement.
{"material": "amorphous Si₅₆Mg₃₂Y₁₂ oxide", "nominal_atomic_percent": {"Mg": 12.21, "O": 61.83, "Si": 21.37, "Y": 4.58}, "how_its_cells_were_made": "The learned potential PET-MAD-S 1.6 cooled 6 melts of about 98 atoms (starting temperature 3400 to 4100 K) at 76 to 90 K/ps, with its pressure corrected to DFT's, to 45% of their starting temperature, and then to 300 K in a few ps. VASP, in r²SCAN+rVV10 without spin, then relaxed each glass's atoms and volume at 0 K. Springs kept the hot anions from pairing. So fast a quench leaves more disorder than a real glass has, and the composition may really crystallise or unmix.", "cells": 6, "density": {"method": "The volume that VASP's r²SCAN+rVV10 gave after the learned potential's quench.", "known_error": "It was 4% from the measured density (root mean square) in 45 oxide glasses and dense films.", "g_per_cm3": 2.96}, "thermal_conductivity": {"method": "Calculated by the harmonic theory of Allen and Feldman, in r²SCAN+rVV10 without spin, by our plane-wave PAW DFT code. That relaxed each cell's atoms again at its volume, to 0.003 eV/Å, and found its force constants by perturbation theory, at 500 eV and Γ. They were interpolated to 4×4×4 wavevectors, with the long-ranged forces of the Born charges. A mode's diffusivity sums its couplings to the others by the heat flux, and we gave that sum's delta function a Gaussian's standard deviation of 1.3 to 1.5 meV, which is four spacings of the lower half of the modes. The modes have Bose–Einstein statistics, and the structure is frozen at every temperature. Anharmonicity, the long free paths of sound waves, any electrons' heat and a film's interfaces are left out.", "known_error": "It usually reads low, and it failed its check on films. For about 55 bulk oxide glasses at room temperature, it gave a median 0.8 of the measured value, and 0.65 to 1.1 for eight in ten. About a quarter of those were measured as diffusivities, which we multiplied by our own heat capacities. For 19 oxide and nitride films the median was 0.8 too, but that range was 0.5 to 1.6, and it predicted the changes between one laboratory's films no better than assuming none. In–Zn and In–Ga–Zn oxides read 0.45 to 0.75, and no oxide of Hf or Zr could be checked. Other temperatures are nearly unchecked, and the cold values can be much lower still, as Si₃N₄'s was at 100 K.", "numerical_tests": "In tests on three to fourteen oxide cells each, other k-points, a higher cutoff or HSE06 moved the value at 300 K by under 2%. Twice the atoms moved Al₂O₃'s by 2%, and SiO₂'s by −1 ± 8%. VASP's force constants, with our own sum, agreed within 3% in two cells.", "at_300_k_w_per_m_k": 0.899, "its_standard_error_over_the_cells": 0.02, "by_cell_at_300_k_w_per_m_k": {"1": 0.853, "2": 0.969, "3": 0.863, "4": 0.85, "5": 0.938, "6": 0.925}, "thermal_diffusivity_at_300_k_mm2_per_s": 0.428, "by_temperature_w_per_m_k": {"100 K": 0.443, "150 K": 0.625, "200 K": 0.749, "250 K": 0.836, "300 K": 0.899, "400 K": 0.983, "500 K": 1.03, "600 K": 1.07}}, "minimum_thermal_conductivity": {"method": "Cahill and Pohl's formula, for comparison, with the speeds of sound from Voigt's averages of VASP's r²SCAN+rVV10 elastic constants. For those a learned potential proposed how the ions follow a strain.", "known_error": "For about 75 oxides and nitrides, the value at 300 K was a median 1.0 times the measured one, and 0.7 to 1.6 for eight in ten. Such cells' Young's moduli average about a fifth under the measured ones, so the speeds are probably a tenth low.", "longitudinal_and_transverse_speeds_km_per_s": [6.05, 3.35], "at_300_k_w_per_m_k": 1.1, "at_high_temperature_w_per_m_k": 1.3}, "thermodynamics": {"method": "Our harmonic sums over the same r²SCAN+rVV10 modes of our DFT code, at constant volume.", "known_error": "They weren't checked against measurements. They leave out anharmonicity, expansion, the glass transition and the configurational entropy.", "heat_capacity_j_per_g_k": {"100 K": 0.257, "150 K": 0.408, "200 K": 0.531, "250 K": 0.63, "300 K": 0.709, "400 K": 0.824, "500 K": 0.898, "600 K": 0.947}, "vibrational_entropy_at_300_k_j_per_k_and_mole_of_atoms": 15.5, "zero_point_energy_mev_per_atom": 91.4}, "vibrations": {"method": "Our sums over the same harmonic r²SCAN+rVV10 modes and Allen–Feldman diffusivities of our DFT code, with the cells pooled. A participation ratio is 1 where all atoms share a mode's energy equally.", "known_error": "They weren't checked against measurements. In four cells of various glasses, VASP's wavenumbers agreed within about 5 cm⁻¹ (root mean square). So small a cell describes the lowest band poorly, and overstates a localised mode's participation ratio.", "columns": ["per cent of the modes", "their mean diffusivity in mm²/s", "per cent of the conductivity at 300 K", "their mean participation ratio at Γ", "per cent of the infrared intensity at Γ, by the Born charges of every cell"], "by_wavenumber_per_cm": {"0 to 100": [5.4, 0.835, 16.0, 0.35, 0.5], "100 to 200": [13.9, 0.59, 28.3, 0.43, 2.2], "200 to 300": [14.8, 0.466, 22.1, 0.44, 4.9], "300 to 400": [13.5, 0.372, 14.4, 0.44, 7.7], "400 to 500": [12.6, 0.318, 10.0, 0.44, 12.0], "500 to 600": [9.9, 0.246, 5.1, 0.36, 8.4], "600 to 700": [4.4, 0.128, 1.0, 0.22, 3.5], "700 to 800": [4.5, 0.124, 0.8, 0.19, 4.8], "800 to 900": [3.2, 0.06, 0.2, 0.09, 8.5], "900 to 1000": [7.6, 0.149, 0.9, 0.17, 23.1], "1000 to 1100": [7.1, 0.232, 1.0, 0.19, 18.1], "1100 to 1200": [2.8, 0.217, 0.3, 0.1, 5.6], "1200 to 1300": [0.3, 0.066, 0.0, 0.03, 0.7]}}, "dielectric_response": {"method": "Perturbation theory in r²SCAN+rVV10 by our DFT code, on a shifted 2×2×2 mesh, with the ions' part from the harmonic modes at Γ. One soft mode can dominate that part in a cell, so these are medians over every cell.", "known_error": "These weren't themselves checked against measurements. In 356 oxide cells both constants were a median 2% above those of a method in VASP, whose static constant erred by about 25% against measured oxides. That one was 1.6 to 1.8 times too high for five of nine films with much La or Zr, and only 0.4 to 0.6 of the four highest measured constants, those of Nb₂O₅, SrTa₂O₆, LaLuO₃ and a bismuth borate.", "electronic_dielectric_constant": 2.61, "static_dielectric_constant": 7.31, "mean_born_charges_e": {"Mg": 2.04, "O": -1.74, "Si": 3.11, "Y": 3.55}}, "run_times": ["r²SCAN+rVV10 relaxation, perturbation theory with a field and Allen–Feldman sums in our DFT code, 6 runs (97 to 102 atoms): 363 to 540 s each on 16 vCPUs (AMD EPYC)."]}